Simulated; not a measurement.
{"subject": "Diffusion of one Pb adatom on bare ZrN(100)", "series": ["Adatoms on bare ZrN(100), in which the adatom changes", "Pb adatoms on bare faces of compounds and semiconductors, in which the substrate changes"], "substrate": "The cell has Zr₃₆N₃₆ and one adatom, in 9.71 × 9.71 Å at 90°, and is 22.4 Å high. The slab was cut from the bulk crystal, with 4 atomic layers. The lowest 2 are held at the bulk's places. Its lattice constants are r²SCAN+rVV10's. The clean slab was relaxed in each semilocal method, also from one random shake, which found nothing lower by over 0.02 eV.", "method": {"r²SCAN+rVV10": "Plane-wave PAW in the DFT code, with a cutoff of 510 eV (the middle of a smooth one), 3 × 3 k-points centred on Γ, Gaussian smearing of 0.15 eV extrapolated to zero, and a dipole correction. Sites and saddles were run without spin, unless a test of each found a lower magnetic state. Each site and saddle is converged to 0.03 eV/Å on DFT's own forces, and each saddle's DFT curvature along its path is negative or nearly zero, unless a doubt says otherwise. Forces had an SCF tolerance of 1e-6 eV an atom, which is looser than the default. Each energy had the default, and the program's search for lower electronic states.", "rev-vdW-DF2": "Converged in the same way in the same cell, with a cutoff of 510 eV. Its points began at r²SCAN+rVV10's, and it had no search of its own for other sites or paths.", "RPBE": "Converged in the same way in the same cell, with a cutoff of 510 eV. Its points began at r²SCAN+rVV10's, and it had no search of its own for other sites or paths.", "search": "The learned potential PET-MAD-S v1.6.0 and then PET-OMAD-S v1.0.0, corrected to this case's 21 r²SCAN+rVV10 points, proposed the structures. From 6 unlike places it found 1 site and traced 1 path between sites. Exchange with the surface's atoms isn't covered. Every energy here is DFT's, but which sites a saddle joins, and the stability of each point in other directions, rest on that corrected potential.", "left_out": "The energies have no zero-point or thermal part, and no spin–orbit coupling. The cell is neutral, and the surface has no defects but those named."}, "known_errors": ["Against 87 measured barriers on flat faces, mostly of metals, r²SCAN+rVV10's median error is 26% (0.08 eV), more often too high than too low, which misses our mark of 20%. Between cases that share an adatom or a substrate and differ by over 0.1 eV, it has the right order in 169 of 186 pairs, with a mean error of 47% of the mean difference. The measurements have errors too, and those of different laboratories sometimes differ severalfold. Only 9 of them aren't on metals (Ge(001), Si(001), TiO2(110), graphene), and there the median error is 31% (0.09 eV), or 26% in PBEsol.", "Against 26 measured adsorption energies of metal atoms, nearly all on metals, r²SCAN+rVV10's median error is 26% (0.53 eV; always guessing the measured median gives 15%), and it binds too strongly in 21. That misses our mark of 10%.", "A harder search from other starts, begun on another potential, was made for 19 random cases of this sort (4 slower ones, on the less symmetric faces above all, had not ended, and may do worse). It changed 1 of 18 barriers by over 0.03 eV (+0.12 eV), and 3 more had a value in only one of the searches. Rearranged structures are only met by chance, and it met one over 0.1 eV below the usual search's lowest in 4 of those cases. In one its lowest site was 0.1 eV (3%) lower.", "Thicker or wider slabs of this sort weren't tried with an adatom."], "meanings": "An adsorption energy is from the clean slab and the free atom, and is negative where the atom binds. A barrier for hopping is the highest saddle on the lowest route that was found from the adatom's lowest site to a copy of it, less that site's energy. A structure counts as rearranged, and not as a site, if an atom of the slab has left its place, or if the adatom lies over 2 Å below where it would touch the slab from above (by covalent radii).", "doubts": ["Some of these results are doubtful; see the notes after them."], "energies_eV": {"barrier for hopping, in the easiest direction": {"r²SCAN+rVV10": 1.205, "rev-vdW-DF2": 1.014, "RPBE": 0.947}, "adsorption energy": {"r²SCAN+rVV10": -3.352, "rev-vdW-DF2": -3.152, "RPBE": -2.419}}, "agreement_between_methods": ["The barrier for hopping spans 0.258 eV among these 3 methods, or 24% of their mean size.", "The adsorption energy spans 0.933 eV among these 3 methods, or 31% of their mean size.", "They agree on the sign of each energy that more than one of them gives."], "rates_per_second": {"about": "At 25, 100, 250 and 400 °C, for crossing one copy of that saddle from the site that its barrier counts from, by transition-state theory with no tunnelling or recrossing. Every method takes r²SCAN+rVV10's prefactors, which treat the adatom alone, on a held slab, as a quantum harmonic oscillator. The prefactors haven't been checked against measurements, and an error of 0.1 eV in a barrier changes a rate 49-fold at 25 °C and 5.6-fold at 400 °C.", "hopping, in the easiest direction": {"prefactor": "2.2e12, 2.2e12, 2.2e12, 2.2e12 (from vibrations of 1.7, 1.7 and 3.4 THz at the site, and 1.9 and 2.5 THz across the saddle)", "r²SCAN+rVV10": "9.4e-9, 1.2e-4, 5.4e0, 2.1e3", "rev-vdW-DF2": "1.6e-5, 4.4e-2, 3.7e2, 5.6e4", "RPBE": "2.2e-4, 3.6e-1, 1.6e3, 1.8e5", "fastest_over_slowest": "2.3e4, 3.1e3, 3.1e2, 85"}}, "routes_in_r²SCAN+rVV10": {"barrier for hopping, in the easiest direction": "Routes of this height span the whole plane. On the corrected potential one of them has 1 move, of 3.2 Å, and advances by (-3.2, 0.0) Å."}, "sites_and_saddles_in_r²SCAN+rVV10": {"lowest site": {"nearest_neighbours_A": "1 N at 2.35, 4 Zr at 3.21", "height_over_the_clean_slab's_outermost_atom_A": 2.17, "most_displaced_atom_of_the_slab": "N, by 0.18 Å", "adatom's_Bader_charge_e": -0.56, "adatom's_Hirshfeld_moment_muB": 0.0, "change_in_the_work_function_eV": 0.95, "atoms_around_the_adatom_A": "Pb 0.00 0.00 0.00; N 0.00 0.00 -2.35; Zr -1.64 -1.64 -2.22; Zr -1.65 1.64 -2.22; Zr 1.65 1.64 -2.22; Zr 1.65 -1.64 -2.22; N -3.26 0.00 -2.23; N 3.26 0.00 -2.23; N 0.00 3.26 -2.24; N 0.00 -3.26 -2.24"}, "saddle of the hop": {"energy_over_the_lowest_site_eV": 1.205, "nearest_neighbours_A": "2 N at 2.99, 2 Zr at 2.99", "height_over_the_clean_slab's_outermost_atom_A": 2.42, "most_displaced_atom_of_the_slab": "Zr, by 0.11 Å", "adatom's_Bader_charge_e": -0.37, "adatom's_Hirshfeld_moment_muB": 0.0, "change_in_the_work_function_eV": 0.94, "adatom's_rough_share_of_the_motion_along_the_path": 0.88, "atoms_around_the_adatom_A": "Pb 0.00 0.00 0.00; N 1.69 0.00 -2.46; N -1.69 0.00 -2.46; Zr 0.00 -1.68 -2.48; Zr 0.00 1.68 -2.48; N 1.62 -3.25 -2.45; N 1.62 3.25 -2.45; N -1.62 -3.25 -2.45; N -1.62 3.25 -2.45; Zr 3.24 -1.62 -2.55; Zr 3.24 1.62 -2.55"}}, "clean_surface": {"work_function_eV": {"r²SCAN+rVV10": 2.27, "rev-vdW-DF2": 2.72, "RPBE": 2.16}, "top_layer's_d_band_centre_from_the_Fermi_level_eV": {"r²SCAN+rVV10": {"Zr": 1.39}}}, "free_atom": {"moment_muB": {"r²SCAN+rVV10": 2.0, "rev-vdW-DF2": 2.0, "RPBE": 2.0}, "has_fractional_occupations_in": ["rev-vdW-DF2"]}, "notes_on_the_results": {"doubts": ["For the lowest site, saddle of the hop and clean slab, the program warned in r²SCAN+rVV10 that some electron density remains in the middle of the vacuum.", "For the lowest site, saddle of the hop and clean slab, the program warned in rev-vdW-DF2 that some electron density remains in the middle of the vacuum.", "For the lowest site, saddle of the hop and clean slab, the program warned in RPBE that some electron density remains in the middle of the vacuum."]}, "run_times": ["r²SCAN+rVV10 relaxation of a clean slab (72 atoms): 314 s on 16 vCPUs (AMD EPYC).", "search for sites and paths on the learned potential PET-MAD-S v1.6.0 (73 atoms): 49 s on 8 vCPUs (AMD EPYC).", "r²SCAN+rVV10 single points that steer the search in the DFT code, 2 runs (73 atoms): 9 to 16 s each on one H100.", "search for sites and paths on the learned potential PET-OMAD-S v1.0.0, corrected to the DFT points so far, 2 runs (73 atoms): 102 to 302 s each on 8 vCPUs (AMD EPYC, Intel Xeon).", "r²SCAN+rVV10 points that settle a minimum, and its search for lower states, in the DFT code (73 atoms): 47 s on one H100.", "r²SCAN+rVV10 points that settle a saddle, and its search for lower states, in the DFT code (73 atoms): 144 s on one H100.", "r²SCAN+rVV10 single point of a clean slab, with the search for lower states, in the DFT code (72 atoms): 300 s on 16 vCPUs (AMD EPYC).", "r²SCAN+rVV10 states of a free atom in the DFT code (1 atoms): 174 s on 8 vCPUs (AMD EPYC).", "r²SCAN+rVV10 single points for the adatom's vibrations in the DFT code, 2 runs (73 atoms): 25 to 30 s each on one H100.", "rev-vdW-DF2 relaxation of a clean slab, 2 runs (72 atoms): 18 to 188 s each on 16 vCPUs (AMD EPYC).", "rev-vdW-DF2 single point of a clean slab, with the search for lower states, in the DFT code (72 atoms): 168 s on 16 vCPUs (AMD EPYC).", "rev-vdW-DF2 states of a free atom in the DFT code (1 atoms): 73 s on 8 vCPUs (AMD EPYC).", "rev-vdW-DF2 points that settle a minimum, and its search for lower states, in the DFT code (73 atoms): 34 s on one H100.", "rev-vdW-DF2 points that settle a saddle, and its search for lower states, in the DFT code (73 atoms): 82 s on one H100.", "RPBE relaxation of a clean slab, 2 runs (72 atoms): 15 to 161 s each on 16 vCPUs (AMD EPYC).", "RPBE single point of a clean slab, with the search for lower states, in the DFT code (72 atoms): 232 s on 16 vCPUs (AMD EPYC).", "RPBE states of a free atom in the DFT code (1 atoms): 71 s on 8 vCPUs (AMD EPYC).", "RPBE points that settle a minimum, and its search for lower states, in the DFT code (73 atoms): 47 s on one H100.", "RPBE points that settle a saddle, and its search for lower states, in the DFT code (73 atoms): 116 s on one H100."]}